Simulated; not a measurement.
{"formula": "Hg3BeTe4", "space_group": "I-42m", "property": "Raman spectrum", "method": {"name": "harmonic modes at Γ, from force constants by displacements in r²SCAN+rVV10, and Born charges and Raman tensors by perturbation theory in r²SCAN, with Placzek's formula for a powder's areas at 532 nm and 300 K, off resonance", "program": "The DFT code, with our own scripts for the modes, their symmetries and their areas", "known_error": "In our tests on 40 insulators, half of 110 measured Raman lines were met within 1.4%, and nine in ten within 7%."}, "notes": ["Strongest means of largest area. Widths aren't calculated, and a narrow line may stand taller.", "Only a few kinds of bond are examined in naming a mode's motion, so it may also stretch others.", "The values leave out spin–orbit coupling.", "The remaining notes are on the crystal's structure and ground state.", "The ground state's two gaps alone don't show whether spin–orbit coupling has inverted the bands.", "With spin–orbit coupling a gap in r²SCAN+rVV10 is usually too narrow, unless the bands are inverted, so it needn't be nearer the real one than the gap without."], "caution": "Some of these results are doubtful; see the notes after them.", "structure": {"cell": {"a": 6.3, "c": 12.514}, "sites": [["Hg", "2a", 0, 0, 0], ["Hg", "4d", 0, 0.5, 0.25], ["Be", "2b", 0, 0, 0.5], ["Te", "8i", 0.2239, 0.2239, 0.3861]], "relaxed_in": "r²SCAN+rVV10", "starting_structure": "a calculated one from the Alexandria database"}, "values": {"lines_allowed_by_symmetry": 14, "strongest_line_cm-1": null, "strongest_line_percent_of_area": null, "strongest_line_efficiency_1e-9_per_cm_per_sr": null, "total_efficiency_1e-9_per_cm_per_sr": null, "lines": [{"frequency_cm-1": 19, "symmetry": "E", "area_percent_of_strongest": null, "kinetic_energy_and_motion": "Hg 75%, Te 24%"}, {"frequency_cm-1": 29, "symmetry": "B1", "area_percent_of_strongest": null, "kinetic_energy_and_motion": "Hg 81%, Te 19%"}, {"frequency_cm-1": 40, "symmetry": "B2", "area_percent_of_strongest": null, "kinetic_energy_and_motion": "Hg 73%, Te 25%"}, {"frequency_cm-1": 44, "symmetry": "E", "area_percent_of_strongest": null, "kinetic_energy_and_motion": "Hg 71%, Te 27%"}, {"frequency_cm-1": 100, "symmetry": "E", "area_percent_of_strongest": null, "kinetic_energy_and_motion": "Hg 57%, Te 42%; stretches Hg–Te"}, {"frequency_cm-1": 108, "symmetry": "B2", "area_percent_of_strongest": null, "kinetic_energy_and_motion": "Hg 58%, Te 41%; stretches Hg–Te"}, {"frequency_cm-1": 125, "symmetry": "A1", "area_percent_of_strongest": null, "kinetic_energy_and_motion": "Te 100%; bends BeTe₄ groups"}, {"frequency_cm-1": 129, "symmetry": "B2", "area_percent_of_strongest": null, "kinetic_energy_and_motion": "Te 85%; bends BeTe₄ groups"}, {"frequency_cm-1": 133, "symmetry": "E", "area_percent_of_strongest": null, "kinetic_energy_and_motion": "Te 77%, Hg 23%; turns BeTe₄ groups"}, {"frequency_cm-1": 135, "symmetry": "E", "area_percent_of_strongest": null, "kinetic_energy_and_motion": "Te 80%, Hg 19%; bends BeTe₄ groups"}, {"frequency_cm-1": 139, "symmetry": "A1", "area_percent_of_strongest": null, "kinetic_energy_and_motion": "Te 100%; stretches Be–Te symmetrically"}, {"frequency_cm-1": 156, "symmetry": "B1", "area_percent_of_strongest": null, "kinetic_energy_and_motion": "Te 81%, Hg 19%; bends BeTe₄ groups"}, {"frequency_cm-1": 408, "symmetry": "E", "area_percent_of_strongest": null, "kinetic_energy_and_motion": "Be 96%; stretches Be–Te antisymmetrically"}, {"frequency_cm-1": 423, "symmetry": "B2", "area_percent_of_strongest": null, "kinetic_energy_and_motion": "Be 96%; stretches Be–Te antisymmetrically"}], "optical_modes_by_where_symmetry_allows_them": {"Raman": "2A1 + 2B1", "Raman and infrared": "4B2 + 6E", "neither Raman nor infrared": "A2"}, "mean_electronic_permittivity": 11.64}, "ground_state": {"method": "r²SCAN+rVV10", "program": "dft", "energy_above_hull_meV_per_atom": 14, "magnetic_order": "none"}, "notes_on_the_results": {"notes": ["In r²SCAN+rVV10 the least direct gap is only 0.45 eV, under our limit of 0.7 eV, below which a response of third order depends strongly on the gap, and may not be converged. So the lines' areas are unsettled, and nothing that rests on them counts as a value.", "Its lines under 50 cm⁻¹ aren't counted among the strongest, in the shares or in the efficiencies. They lie close to the laser's own line, and their areas go nearly as the inverse square of an unsure frequency. As calculated, and in percent of the strongest line above 50 cm⁻¹, those areas are 225 at 19, under 1 at 29, 279 at 40 and 218 at 44 cm⁻¹.", "By the unsettled areas, the line of largest area above 50 cm⁻¹, at 408 cm⁻¹ and of symmetry E, has an efficiency of 9485 × 10⁻⁹ per cm and steradian, and 27% of the area of all the transverse lines above 50 cm⁻¹. Together, they have 34588 × 10⁻⁹ per cm and steradian.", "For the three strongest lines above 50 cm⁻¹ by the unsettled areas, the sites with at least 15% of the kinetic energy are: Be (96%) in the E line at 408 cm⁻¹; Te (100%) in the A1 line at 139 cm⁻¹; Te (42%), Hg1 (31%) and Hg2 (27%) in the E line at 100 cm⁻¹. An element's sites are numbered in the structure's order.", "With a least direct gap of only 0.45 eV in r²SCAN+rVV10, the Raman strengths are rough, and in our test a gap of 1.2 eV gave ZnO the wrong strongest line. They grow fast as a gap narrows, so any error in the gap shows in them, and a laser of 2.33 eV that is near the real gap, or above it, gives other strengths, by resonance.", "The lowest frequency is too near zero to tell whether the crystal would distort, since for such a vibration a real one under 20 cm⁻¹ can't be told from an imaginary one.", "Polar modes are given at their transverse frequencies, with only the Raman area that is scattered within about 15 cm⁻¹ of those. Their longitudinal and oblique waves scatter at other frequencies, up to 428 cm⁻¹, and are left out of the lines, the total and the shares.", "A separate calculation of its harmonic spectrum, by frozen waves, found no imaginary mode at its own wavevectors.", "The remaining notes are on the crystal's structure and ground state.", "In r²SCAN+rVV10, a gap as narrow as this crystal's is often half the real one, or less."]}, "run_times": {"this_property": ["r²SCAN+rVV10 finite-difference Γ-point phonons with their ground state (8 atoms, 147 k-points): 62 s on 16 vCPUs (AMD EPYC).", "r²SCAN DFPT permittivity and Born charges with their ground state (8 atoms, 147 k-points, further k-points of its own for the field's response): 54 s on 16 vCPUs (AMD EPYC).", "r²SCAN DFPT Raman tensors and χ⁽²⁾ with their ground state (8 atoms, 4×4×4 k-mesh, 7×7×7 k-mesh for the density and further k-points of its own for the field's response): 27 min on 16 vCPUs (AMD EPYC).", "Together these used 7.8 vCPU-hours."]}}